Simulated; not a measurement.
{"formula": "Ba2MgUS6", "space_group": "P2_1/c", "property": "Bader charges", "method": {"name": "r²SCAN+rVV10, with Bader's analysis of the density", "program": "our DFT code", "known_error": "In our tests on over 100 crystals, our DFT code's and VASP's mean charges of an element differed by 0.01 e in the median, and by about 0.3 e at most, in perchlorates, where our DFT code's match a calculation with all the electrons."}, "notes": ["A Bader charge is not an oxidation state: in a salt it's usually smaller, and in an alloy it also counts how the atoms share the space.", "Our own script averages the atoms' charges, and gives any maximum of the density on a bond between two like atoms of a non-metal or metalloid to those atoms.", "The values leave out spin–orbit coupling.", "The remaining notes are on the crystal's structure and ground state.", "With spin–orbit coupling a gap in r²SCAN+rVV10 is usually too narrow, so it needn't be nearer the real one than the gap without."], "caution": "The crystal's structure or ground state is in some doubt; see the notes after the results.", "values": {"mean_charges_e": {"Ba": 1.53, "Mg": 1.7, "U": 2.18, "S": -1.16}, "mean_basin_volumes_Å3": {"Ba": 26.7, "Mg": 5.6, "U": 16.9, "S": 29.3}}, "structure": {"cell": {"a": 7.067, "b": 7.105, "c": 12.247, "beta": 125.08}, "sites": [["Ba", "4e", 0.2395, 0.0425, 0.7482], ["Mg", "2a", 0, 0, 0], ["U", "2d", 0.5, 0, 0.5], ["S", "4e", 0.1824, 0.2119, 0.4672], ["S", "4e", 0.2576, 0.7139, 0.4685], ["S", "4e", 0.3134, 0.0041, 0.2511]], "relaxed_in": "r²SCAN+rVV10", "starting_structure": "a calculated one from the Alexandria database"}, "ground_state": {"method": "r²SCAN+rVV10", "program": "our DFT code", "energy_above_hull_meV_per_atom": 0, "magnetic_order": "none"}, "notes_on_the_results": {"notes": ["The remaining notes are on the crystal's structure and ground state.", "At its size, the gap in r²SCAN+rVV10 is typically 20 to 40% too narrow, by our tests, and can be under half the real one."]}, "run_times": {"this_property": ["Our DFT code, r²SCAN+rVV10 single point with Bader charges (20 atoms, 72 k-points): 43 s on 16 vCPUs (Intel Xeon)."]}}